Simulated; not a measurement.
{"formula": "Ni13Ga2", "space_group": "P-1", "property": "Bader charges", "method": {"name": "r²SCAN, with Bader's analysis of the density", "program": "our DFT code", "known_error": "In our tests on over 100 crystals, our DFT code's and VASP's mean charges of an element differed by 0.01 e in the median, and by about 0.3 e at most, in perchlorates, where our DFT code's match a calculation with all the electrons."}, "notes": ["Sites are numbered by element in the order of the structure's list, and are given only where an element's atoms differ by 0.05 e or more.", "A Bader charge is not an oxidation state: in a salt it's usually smaller, and in an alloy it also counts how the atoms share the space.", "Our own script averages the atoms' charges, and gives any maximum of the density on a bond between two like atoms of a non-metal or metalloid to those atoms.", "Electrons between the atoms, as in an electride, count as an atom's unless the density has a maximum there.", "The remaining notes are on the crystal's structure and ground state.", "r²SCAN can give a metal moments that are too large, or that the real one lacks, and can choose the wrong order."], "values": {"mean_charges_e": {"Ni": -0.06, "Ga": 0.41}, "charges_of_unlike_sites_e": {"Ni1": -0.07, "Ni2": -0.08, "Ni3": -0.08, "Ni4": -0.03, "Ni5": -0.07, "Ni6": -0.08, "Ni7": -0.03}, "mean_basin_volumes_Å3": {"Ni": 10.8, "Ga": 11.0}}, "structure": {"cell": {"a": 5.516, "b": 5.573, "c": 6.094, "alpha": 68.33, "beta": 69.16, "gamma": 84.27}, "sites": [["Ni", "1a", 0, 0, 0], ["Ni", "2i", 0.0692, 0.7404, 0.3987], ["Ni", "2i", 0.1989, 0.2013, 0.1997], ["Ni", "2i", 0.2684, 0.9377, 0.6016], ["Ni", "2i", 0.3336, 0.6681, 1.0021], ["Ni", "2i", 0.3987, 0.3995, 0.3929], ["Ni", "2i", 0.47, 0.1292, 0.7987], ["Ga", "2i", 0.1423, 0.4651, 0.7861]], "relaxed_in": "r²SCAN", "starting_structure": "a calculated one from the Alexandria database"}, "ground_state": {"method": "r²SCAN", "program": "our DFT code", "energy_above_hull_meV_per_atom": 41, "magnetic_order": "ferromagnetic"}, "run_times": {"this_property": ["Our DFT code, r²SCAN single point with Bader charges (15 atoms, 567 k-points, spin-polarised): 3.0 min on 16 vCPUs (AMD EPYC)."]}}